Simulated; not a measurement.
{"material": "amorphous SiO₂/largely crystalline HfO₂ with an oxide layer of 75% Th and 25% Mo", "family": "dipole layers between amorphous silica and largely crystalline hafnia", "design": {"dopant": "Mo", "codopant": "Th", "share": 75}, "added_cations_1e14_per_cm2": {"Mo": 1.81, "Th": 5.44}, "method": "Learned potentials made this structure. NEP89 quenched the two films, and PET-MAD relaxed them, and then, with every mass set to 25 u, melted the middle of the stack at 5000 K, held it at 3200 K for 4.5 ps, cooled it to 1400 K in 9 ps and then to 100 K, and relaxed it. r²SCAN at 500 eV (PAW, Γ point, dipole correction) then relaxed it for up to 12 steps, towards 0.12 eV/Å. Atoms tagged 0 stayed where the potentials put them, and those tagged 2 moved as one body. The undoped stacks' and crystalline oxides' values were calculated beforehand in the DFT code, with the same PAW files. A threshold shift is the vacuum step of a blank, which is the same stack with a layer of HfO₂, less this stack's.", "check_against_measurements": "This method missed its check: for six elements, differences between mean shifts were 0.32 V off, where 0.25 was allowed and predicting no change gives 0.44. That supports a large change's direction, and not its size. The other quantities are unchecked. No measured shift was compared for Mo. No measured shift was compared for Th.", "limits": "There is no silicon channel, gate metal or fixed charge, and the layer was put at the interface by hand. The potentials have no explicit long-range electrostatics. PET-MAD's energies favour large dipoles more than r²SCAN's do, so it probably exaggerates differences between layers. The slab's free faces can set its gap. The melt's height is fixed by an assumed volume for each oxide, which the added thickness mostly repeats.", "note": "This is one small glass. Its step scatters from glass to glass by 0.6 to 1.2 V, depending on the layer, so only the mean of many is a prediction. A state's shares are as the DFT code divides it among the atoms, and another division would give other shares.", "zero_of_the_shifts": "The blank only adds HfO₂ to HfO₂, which should shift nothing, yet its vacuum step lies 0.26 ± 0.05 V from that of the stack with no layer, for an unknown cause. So the zero of these shifts is unsure by about that much, and those from the blank were mostly more negative than the measured ones.", "threshold_shift_of_all_cells_V": {"mean": -0.302, "standard_error": 0.068, "cells": 125, "mean_from_the_stack_with_no_layer": -0.033}, "r2SCAN": {"vacuum_step_hafnia_less_silica_eV": -2.259, "slab_gap_eV": 3.104, "highest_filled_state_shares": {"Si": 0.0, "O": 0.88, "Hf": 0.03, "Th": 0.09, "Mo": 0.0}, "lowest_empty_state_shares": {"Si": 0.0, "O": 0.4, "Hf": 0.01, "Th": 0.05, "Mo": 0.53}, "threshold_shift_V": 0.863, "largest_force_left_eV_per_angstrom": 0.115, "dopants": {"Mo": {"effective_coordination_number": 3.89, "oxygen_bond_angstrom": 1.778, "share_of_its_oxygens_on_Si": 0.0, "share_of_its_oxygens_on_Hf": 0.25}, "Th": {"effective_coordination_number": 5.64, "oxygen_bond_angstrom": 2.338, "share_of_its_oxygens_on_Si": 0.07, "share_of_its_oxygens_on_Hf": 0.73}}, "Si_O_Si_bridges": 47, "oxygens_on_one_Si": 2, "O_O_bonds": 0}, "structure_from_the_learned_potentials": {"cell_angstrom": [10.5, 10.5, 30.0], "elements": "Si O O Si O O O O O O O O O O Si O O O O Si O Si O Si O O O Si O O Si O Si Si O O O O O Si O O Si Si Si Si Si O O O O O O Si Si O O O Si Si Si Si O O O O O O Si Si O O O O Hf O O Hf Hf O O Hf O O O O O Hf Hf O O Hf Hf O O Hf O O O O O Hf O O O Hf Hf Hf O O Hf O O O Hf O O O O O O O O Hf O Hf Hf Hf Hf O O O O O O O O Hf Hf Hf Hf O O O Th Th O O O O Th O O Th O O O O O Th Mo O O Th O O O Mo O O", "tags": "10011111001101001000000010101101100110010001010000011001001111001111100122122122222111111222112121112121222112121222112211221121211122121222111111111111111111111111111111", "positions_angstrom": [[5.491, 5.274, 9.914], [6.033, 1.217, 6.283], [3.886, 8.082, 8.599], [3.362, 4.312, 11.953], [1.274, 1.192, 11.931], [0.476, 6.656, 11.781], [10.252, 0.304, 9.839], [6.893, 4.595, 10.429], [4.447, 2.524, 8.01], [1.002, 2.716, 5.246], [3.421, 2.748, 12.415], [7.675, 2.256, 11.322], [8.086, 0.843, 7.969], [1.342, 7.871, 9.626], [3.244, 1.565, 8.539], [6.092, 9.52, 7.815], [1.753, 4.49, 11.641], [9.304, 9.105, 8.018], [6.905, 5.936, 6.012], [1.547, 9.244, 5.85], [5.449, 5.414, 8.262], [9.769, 4.477, 8.479], [0.288, 3.91, 7.379], [2.596, 6.413, 5.973], [6.533, 0.253, 12.597], [10.462, 9.365, 5.571], [7.795, 10.237, 10.244], [6.982, 0.121, 6.985], [4.087, 5.093, 13.168], [4.191, 4.504, 10.532], [2.14, 1.703, 5.861], [9.396, 4.375, 11.643], [4.636, 7.965, 11.266], [4.805, 9.402, 8.786], [7.857, 9.764, 5.917], [8.902, 3.36, 9.269], [3.041, 7.678, 11.489], [8.753, 5.523, 7.789], [1.642, 5.239, 5.375], [2.86, 1.446, 11.677], [5.622, 3.816, 6.11], [9.032, 7.354, 5.954], [8.516, 5.862, 6.225], [7.767, 0.653, 11.61], [4.952, 2.414, 6.459], [0.133, 0.149, 11.45], [9.152, 8.893, 6.383], [4.192, 6.049, 5.954], [2.104, 0.169, 5.309], [2.278, 7.878, 5.268], [9.487, 4.816, 5.364], [2.918, 1.758, 10.084], [0.78, 9.207, 11.766], [5.515, 5.344, 6.626], [2.284, 7.912, 8.35], [5.081, 9.281, 10.364], [2.138, 6.531, 7.528], [2.01, 1.713, 7.497], [8.901, 10.362, 9.017], [1.434, 7.843, 11.234], [0.325, 5.134, 11.213], [8.2, 3.663, 10.711], [3.814, 0.082, 8.377], [1.738, 9.137, 7.454], [0.2, 5.199, 9.596], [9.243, 0.404, 12.262], [5.446, 6.736, 10.626], [3.801, 0.234, 12.218], [5.088, 10.078, 12.995], [0.465, 4.179, 5.789], [3.65, 2.209, 5.512], [5.175, 8.468, 12.709], [7.338, 10.136, 24.687], [2.09, 3.125, 24.705], [10.22, 6.485, 18.812], [2.09, 10.13, 24.692], [4.534, 6.622, 24.754], [4.91, 10.222, 19.248], [5.963, 3.125, 23.213], [9.778, 3.129, 24.751], [7.338, 3.132, 24.681], [0.718, 10.13, 23.221], [9.779, 6.632, 24.744], [4.798, 10.118, 14.603], [1.2, 1.456, 19.069], [6.203, 4.837, 19.029], [1.102, 3.058, 21.083], [3.374, 9.234, 15.859], [7.548, 4.881, 20.546], [2.09, 6.632, 24.703], [4.534, 3.12, 24.748], [0.72, 3.131, 23.23], [10.317, 3.235, 19.402], [3.516, 4.539, 18.861], [10.103, 4.88, 22.935], [5.082, 3.12, 19.247], [2.126, 8.378, 22.741], [1.058, 10.269, 21.063], [3.713, 3.081, 20.937], [8.851, 10.178, 20.585], [7.375, 8.379, 22.736], [1.958, 6.254, 15.574], [10.101, 8.381, 22.929], [3.103, 6.682, 20.64], [2.129, 4.882, 22.748], [8.633, 8.38, 24.318], [3.382, 1.372, 24.326], [7.675, 1.443, 20.53], [0.806, 5.211, 19.894], [7.376, 4.888, 22.732], [2.498, 1.435, 20.68], [4.533, 10.122, 24.751], [8.89, 6.42, 20.539], [9.779, 10.13, 24.744], [8.629, 1.38, 24.315], [7.373, 1.381, 22.729], [5.426, 2.312, 14.6], [6.209, 6.535, 21.08], [10.102, 1.383, 22.931], [4.846, 1.373, 22.93], [3.598, 10.218, 20.904], [6.294, 3.07, 20.996], [4.852, 4.876, 22.938], [3.382, 8.372, 24.327], [2.135, 0.245, 16.263], [2.554, 4.727, 20.673], [8.63, 4.88, 24.318], [2.35, 8.592, 20.577], [5.964, 10.126, 23.218], [6.373, 1.371, 18.92], [0.676, 2.186, 15.422], [0.645, 6.342, 17.077], [2.126, 1.385, 22.741], [4.85, 8.374, 22.936], [8.786, 3.26, 20.811], [7.34, 6.631, 24.697], [9.156, 1.561, 19.013], [0.72, 6.631, 23.226], [5.969, 6.626, 23.224], [3.385, 4.873, 24.331], [10.387, 10.397, 19.294], [0.739, 3.532, 17.6], [6.243, 10.251, 20.981], [0.558, 5.154, 14.671], [7.6, 8.291, 20.442], [6.289, 1.091, 16.132], [10.396, 10.007, 14.498], [5.015, 2.912, 17.112], [8.692, 6.736, 15.559], [4.794, 10.28, 17.162], [2.562, 2.478, 16.942], [2.242, 8.049, 14.743], [9.083, 4.722, 18.479], [9.634, 4.236, 15.941], [10.278, 10.018, 17.33], [8.567, 7.706, 18.177], [3.127, 4.547, 15.89], [7.296, 9.191, 15.969], [3.437, 8.732, 18.935], [4.612, 6.686, 18.595], [10.376, 0.553, 15.799], [6.162, 6.547, 16.631], [6.032, 8.499, 18.831], [5.309, 4.402, 15.038], [3.725, 1.49, 18.965], [7.499, 4.036, 15.463], [3.548, 7.308, 16.742], [7.623, 7.598, 16.592], [0.573, 8.274, 19.559], [8.718, 1.316, 15.902]]}, "structure_after_r2SCAN": {"cell_angstrom": [10.5, 10.5, 30.0], "elements": "Si O O Si O O O O O O O O O O Si O O O O Si O Si O Si O O O Si O O Si O Si Si O O O O O Si O O Si Si Si Si Si O O O O O O Si Si O O O Si Si Si Si O O O O O O Si Si O O O O Hf O O Hf Hf O O Hf O O O O O Hf Hf O O Hf Hf O O Hf O O O O O Hf O O O Hf Hf Hf O O Hf O O O Hf O O O O O O O O Hf O Hf Hf Hf Hf O O O O O O O O Hf Hf Hf Hf O O O Th Th O O O O Th O O Th O O O O O Th Mo O O Th O O O Mo O O", "tags": "10011111001101001000000010101101100110010001010000011001001111001111100122122122222111111222112121112121222112121222112211221121211122121222111111111111111111111111111111", "positions_angstrom": [[5.49, 5.29, 9.907], [6.033, 1.217, 6.283], [3.886, 8.082, 8.599], [3.355, 4.354, 11.893], [1.25, 1.249, 11.918], [0.456, 6.7, 11.758], [10.247, 0.328, 9.829], [6.897, 4.628, 10.437], [4.447, 2.524, 8.01], [1.002, 2.716, 5.246], [3.384, 2.806, 12.4], [7.68, 2.29, 11.312], [8.086, 0.843, 7.969], [1.345, 7.886, 9.623], [3.244, 1.565, 8.539], [6.092, 9.52, 7.815], [1.749, 4.54, 11.596], [9.304, 9.105, 8.018], [6.905, 5.936, 6.012], [1.547, 9.244, 5.85], [5.449, 5.414, 8.262], [9.769, 4.477, 8.479], [0.288, 3.91, 7.379], [2.596, 6.413, 5.973], [6.525, 0.324, 12.556], [10.462, 9.365, 5.571], [7.792, 10.247, 10.229], [6.982, 0.121, 6.985], [4.094, 5.226, 13.032], [4.188, 4.492, 10.472], [2.14, 1.703, 5.861], [9.393, 4.41, 11.633], [4.629, 7.987, 11.275], [4.805, 9.402, 8.786], [7.857, 9.764, 5.917], [8.903, 3.362, 9.267], [3.033, 7.715, 11.498], [8.753, 5.523, 7.789], [1.642, 5.239, 5.375], [2.833, 1.503, 11.654], [5.622, 3.816, 6.11], [9.032, 7.354, 5.954], [8.516, 5.862, 6.225], [7.769, 0.684, 11.574], [4.952, 2.414, 6.459], [0.129, 0.185, 11.441], [9.152, 8.893, 6.383], [4.192, 6.049, 5.954], [2.104, 0.169, 5.309], [2.278, 7.878, 5.268], [9.487, 4.816, 5.364], [2.889, 1.8, 10.064], [0.78, 9.247, 11.749], [5.515, 5.344, 6.626], [2.284, 7.912, 8.35], [5.098, 9.283, 10.36], [2.138, 6.531, 7.528], [2.01, 1.713, 7.497], [8.905, 10.365, 9.01], [1.429, 7.882, 11.226], [0.317, 5.18, 11.193], [8.203, 3.692, 10.699], [3.814, 0.082, 8.377], [1.738, 9.137, 7.454], [0.184, 5.228, 9.582], [9.23, 0.431, 12.241], [5.431, 6.739, 10.653], [3.79, 0.284, 12.138], [5.073, 10.16, 12.935], [0.465, 4.179, 5.789], [3.65, 2.209, 5.512], [5.167, 8.537, 12.711], [7.44, 10.676, 24.49], [2.192, 3.665, 24.508], [10.298, 7.009, 18.635], [2.193, 10.67, 24.496], [4.636, 7.162, 24.557], [5.006, 10.756, 19.054], [6.065, 3.666, 23.016], [9.88, 3.669, 24.554], [7.44, 3.673, 24.484], [0.82, 10.671, 23.024], [9.882, 7.172, 24.548], [4.815, 10.356, 14.522], [1.302, 1.972, 18.869], [6.313, 5.349, 18.826], [1.206, 3.587, 20.89], [3.421, 9.628, 15.842], [7.67, 5.403, 20.332], [2.192, 7.172, 24.506], [4.636, 3.66, 24.552], [0.822, 3.672, 23.033], [10.417, 3.768, 19.221], [3.633, 5.082, 18.703], [10.205, 5.42, 22.738], [5.179, 3.64, 19.048], [2.229, 8.918, 22.544], [1.156, 10.803, 20.874], [3.808, 3.606, 20.764], [8.948, 10.727, 20.4], [7.477, 8.92, 22.539], [2.018, 6.685, 15.445], [10.203, 8.922, 22.732], [3.204, 7.219, 20.444], [2.232, 5.423, 22.551], [8.735, 8.921, 24.121], [3.484, 1.913, 24.129], [7.771, 1.981, 20.339], [0.901, 5.738, 19.703], [7.478, 5.428, 22.535], [2.6, 1.957, 20.486], [4.635, 10.663, 24.554], [8.99, 6.961, 20.381], [9.882, 10.671, 24.547], [8.732, 1.92, 24.118], [7.475, 1.921, 22.532], [5.361, 2.73, 14.444], [6.317, 7.077, 20.863], [10.204, 1.924, 22.734], [4.949, 1.914, 22.733], [3.695, 10.73, 20.709], [6.391, 3.613, 20.806], [4.954, 5.417, 22.742], [3.484, 8.912, 24.13], [2.162, 0.673, 16.154], [2.648, 5.255, 20.485], [8.732, 5.42, 24.121], [2.438, 9.12, 20.356], [6.066, 10.666, 23.022], [6.469, 1.899, 18.748], [0.732, 2.61, 15.285], [0.713, 6.863, 16.919], [2.228, 1.925, 22.544], [4.952, 8.914, 22.739], [8.89, 3.787, 20.648], [7.442, 7.172, 24.5], [9.251, 2.105, 18.824], [0.823, 7.171, 23.03], [6.071, 7.167, 23.027], [3.487, 5.414, 24.134], [10.482, 10.944, 19.11], [0.822, 4.046, 17.412], [6.35, 10.781, 20.802], [0.628, 5.562, 14.56], [7.716, 8.836, 20.266], [6.408, 1.578, 15.875], [10.581, 10.354, 14.364], [5.087, 3.42, 16.933], [8.719, 7.06, 15.323], [4.904, 10.837, 16.992], [2.637, 2.916, 16.735], [2.311, 8.498, 14.661], [9.148, 5.231, 18.35], [9.674, 4.624, 15.78], [10.318, 10.435, 17.194], [8.61, 8.149, 17.962], [3.188, 4.973, 15.734], [7.402, 9.602, 15.714], [3.48, 9.288, 18.681], [4.735, 7.176, 18.467], [10.491, 0.931, 15.637], [6.232, 7.017, 16.468], [6.113, 9.026, 18.69], [5.363, 4.831, 14.932], [3.819, 2.021, 18.792], [7.52, 4.218, 15.389], [3.634, 7.678, 16.618], [7.719, 8.018, 16.354], [0.632, 8.789, 19.402], [8.811, 1.638, 15.663]]}, "run_times": ["melt and quench of 2 cells with the learned potential PET-MAD, 64 runs (170 atoms): 2,316 to 6,025 s each on 4 vCPUs (AMD EPYC, Intel Xeon).", "r²SCAN relaxation, 127 runs (170 atoms): 137 to 1,621 s each on 16 vCPUs (AMD EPYC, Intel Xeon).", "HSE06 single point, 4 runs (170 atoms): 528 to 2,302 s each on 16 vCPUs (AMD EPYC, Intel Xeon)."]}